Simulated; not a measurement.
{"step": "Si(CH3)2(OC(CH3)(CHC(CH3)(O)))* → Si(CH3)(OC(CH3)(CHC(CH3)(O)))* + CH3*", "face": "Pt(111)", "about": "Part of a network of reactions for the thermal atomic layer deposition of Pt on itself. The slab was cut from the crystal at rev-vdW-DF2's lattice (a = 3.954 Å), and is 6.8 Å thick, with its lowest 50% of atoms held. In rev-vdW-DF2's tests of this slab with Cl, CO and an adatom, a finer k-mesh than the energies' moved an energy of adsorption by up to 0.02 eV (1.5%), a wider cell (where the site was the same) by 0.03 eV (1.7%), and more held layers by 0.04 eV (2.7%), where the percentages are of those energies' mean size.", "method": "Plane-wave PAW DFT in our DFT code. rev-vdW-DF2 made the structures and vibrations, from starts that learned potentials proposed, and r²SCAN+rVV10, optB88-vdW and RPBE are single points on those structures. optB88-vdW is close kin to rev-vdW-DF2, so their agreement shows little, and RPBE has no dispersion, so it binds large fragments too weakly. A star marks what is adsorbed. Each fragment is alone in its cell on a clean face, where a film that grows is crowded and rough. Energies are electronic, with no zero-point energy unless they say so. The slab is Pt100, with its lowest 50 atoms held, in a cell of 1.69 nm² by 25 Å, with a dipole correction. Its k-mesh is 2×2 shifted for structures and 2×2 shifted for energies, which are extrapolated from a Gaussian smearing of 0.2 eV. Each energy had a search for lower electronic states. rev-vdW-DF2's also tested for a magnet, and the other methods have spin only where it found one. Wavenumbers are with the slab held still, so by the reduced mass the stretch of a bond to one of its atoms is too low, by up to about half where that atom is much the lighter. Reactants and products are each at their lowest found, and apart, from runs that aren't among those timed here. Atoms count as bonded within 1.22 times the sum of their covalent radii plus 0.1 Å, and hollows of different stacking aren't told apart.", "search": "The learned potential PET-MAD began 18 scans and 40 guesses with the bonds half made, and refined the lowest, which it also tried at 24 other places. Another learned potential climbed from 32 copies of the lowest tops. DFT tried 2 of the lowest paths, and a lower one may exist. Moves between sites and conformers are taken to be faster than the step. One calculator jumped between all these structures, which is the likely cause of any warning on its trajectory's energy.", "known_errors": ["Against 15 barriers of small molecules on Ru, Rh, Ir and NiAl, derived from measurements (three are those of functionals that match molecular beams, one of them RPBE), the mean absolute error was 0.41 eV (46% of the mean size) in rev-vdW-DF2, 0.50 (55%) in r²SCAN+rVV10, 0.35 (39%) in optB88-vdW and 0.16 (18%) in RPBE. On average rev-vdW-DF2 put the 7 from the gas 0.56 eV (77%) too low, the 5 splittings on the surface 0.29 eV (31%) too low and the 3 recombinations 0.28 eV (22%) too high. In rev-vdW-DF2, 29 differences between them of over 0.2 eV (0.87 on average) were 58% off, and 86% had the right sign. So rev-vdW-DF2 missed our pass mark (0.2 eV and 25%, with differences under 50% off and 85% right in sign). RPBE met it. Trends between faces are barely tested. No measured case had a halogen, a precursor or a large ligand, or was on Mo or a silicide.", "A random 162 steps were searched again on PET-MAD alone, about three times as hard and from another seed. In rev-vdW-DF2 its top was over 0.1 eV lower (about 14% of a typical barrier) in 24, and that much higher in 11. Only 10 of the lower ones were converged saddles that lead to the products, and those were at most 0.5 eV lower.", "As a test of the program alone, VASP made r²SCAN+rVV10 single points on the same structures for 1099 steps of smaller fragments without spin. Its barriers differed from our DFT code's by a mean 0.004 eV (0.6% of their mean size), and by at most 0.03."], "outcome": "The top is a saddle that was converged on DFT's forces, with a negative curvature along its mode. DFT relaxations from its two sides gave the structures before and after it. Those could stop at 0.05 eV/Å, so either may be a shelf and no true minimum.", "top_above_the_reactants_eV": {"rev-vdW-DF2": 0.44, "r²SCAN+rVV10": 0.4, "optB88-vdW": 0.56, "RPBE": 0.57, "range": "0.17 eV, 35% of their mean size (0.16 eV without RPBE)"}, "reaction_energy_eV": {"rev-vdW-DF2": -0.55, "r²SCAN+rVV10": -0.67, "optB88-vdW": -0.45, "RPBE": -0.49, "range": "0.22 eV, 41% of their mean size (0.22 eV without RPBE)", "signs": "agree"}, "rates": {"about": "By transition-state theory, at kT/h over the highest in free energy of the top and the two sides, with no tunnelling, diffusion or count of equivalent paths. Where two fragments meet, a constant is per site, and is to be multiplied by both coverages. The adsorbate's atoms vibrate harmonically on a rigid slab, with imaginary modes and those under 50 cm⁻¹ raised to that, which understates the entropy of what is loosely bound.", "°C": [200, 300, 400], "forward": {"rev-vdW-DF2_zero_point_change_to_the_top_eV": -0.03, "rev-vdW-DF2_prefactor_over_the_top_at_300_°C_per_s": "1.7e+12", "log10_rate_constant_per_s": {"rev-vdW-DF2": [7.9, 8.6, 9.2], "r²SCAN+rVV10": [8.3, 9.0, 9.5], "optB88-vdW": [6.7, 7.7, 8.4], "RPBE": [6.5, 7.5, 8.2], "range": [1.8, 1.5, 1.3], "range_without_RPBE": [1.6, 1.3, 1.1]}}, "backward": {"rev-vdW-DF2_zero_point_change_to_the_top_eV": -0.01, "rev-vdW-DF2_prefactor_over_the_top_at_300_°C_per_s": "2.6e+11", "log10_rate_constant_per_s": {"rev-vdW-DF2": [1.0, 2.8, 4.1], "r²SCAN+rVV10": [0.2, 2.2, 3.5], "optB88-vdW": [0.9, 2.7, 4.0], "RPBE": [0.3, 2.2, 3.6], "range": [0.8, 0.6, 0.6], "range_without_RPBE": [0.8, 0.6, 0.6]}}}, "in_rev-vdW-DF2": {"apart": {"Si(CH3)2(OC(CH3)(CHC(CH3)(O)))*": "O to 1 Pt; C to 1 Pt (×2); Si to 1 Pt", "CH3*": "C to 1 Pt", "Si(CH3)(OC(CH3)(CHC(CH3)(O)))*": "Si to 3 Pt; C to 1 Pt (×2); O to 1 Pt"}, "along_the_path": {"before": {"eV_against_the_top_on_the_structures_mesh": -0.44, "parting_Si15–C20_Å": 1.88, "bonded": "O to 1 Pt; C to 1 Pt (×2); Si to 1 Pt"}, "top": {"eV_against_the_top_on_the_structures_mesh": 0.0, "parting_Si15–C20_Å": 2.05, "bonded": "O to 1 Pt; C to 1 Pt (×3); Si to 2 Pt"}, "after": {"eV_against_the_top_on_the_structures_mesh": -0.35, "parting_Si15–C20_Å": 2.8, "bonded": "O to 1 Pt; C to 1 Pt (×3); Si to 3 Pt"}}, "at_the_top": {"bonds_to_the_slab_Å": {"O6–Pt(s)": [2.15], "C7–Pt(s)": [2.13], "C9–Pt(s)": [2.09], "Si15–Pt(s)": [2.33, 2.55], "C20–Pt(s)": [2.37]}, "own_bonds_Å": {"C1–C5": 1.5, "C5–O6": 1.25, "C5–C7": 1.47, "C7–C9": 1.54, "C9–C10": 1.52, "C9–O14": 1.41, "O14–Si15": 1.69, "Si15–C16": 1.87, "Si15–C20": 2.05}, "bader_charge_e": 0.67, "bader_charges_e": {"C1": 0.01, "C5": 0.85, "O6": -1.03, "C7": -0.07, "C9": 0.47, "C10": 0.02, "O14": -1.31, "Si15": 2.53, "C16": -0.7, "C20": -0.6}, "work_function_eV": {"clean": 5.94, "with_it": 4.81}, "d_band_centre_of_the_bonded_atoms_when_clean_eV": -2.17, "largest_move_of_a_slab_atom_Å": 0.21, "wavenumbers_cm-1": "126i 49 93 97 118 122 127 161 182 188 208 219 232 235 250 280 294 308 333 384 410 451 486 517 601 605 641 682 700 732 781 795 813 887 941 952 986 992 1019 1070 1107 1173 1181 1225 1310 1335 1337 1354 1377 1390 1400 1400 1404 1412 1414 1519 2876 2893 2928 2934 2943 2958 2985 2997 2997 3019 3029 3052 3061", "structure_Å": "C1 0.00 0.00 3.83; H2 -0.21 -1.06 4.03; H3 -0.94 0.55 3.64; H4 0.47 0.46 4.72; C5 0.90 0.15 2.65; O6 1.40 -0.88 2.15; C7 1.22 1.51 2.17; H8 0.65 2.28 2.71; C9 2.72 1.84 2.16; C10 2.98 3.18 2.84; H11 2.30 3.96 2.47; H12 2.83 3.06 3.92; H13 4.01 3.53 2.67; O14 3.53 0.86 2.77; Si15 4.98 0.30 2.10; C16 5.53 -0.97 3.36; H17 4.81 -1.81 3.36; H18 6.52 -1.37 3.10; H19 5.57 -0.53 4.37; C20 6.34 1.76 2.56; H21 6.67 2.76 2.20; H22 7.23 1.21 2.88; H23 5.69 2.01 3.42; Pt(s) 1.86 -0.82 0.05; Pt(s) 0.45 1.67 0.18; Pt(s) 3.18 1.79 0.12; Pt(s) 4.65 -0.80 0.07; Pt(s) 6.02 1.67 0.21"}}, "notes": ["Whatever has over nine atoms other than H is in a wider cell than the rest. Each energy is taken against its own cell's clean slab."], "run_times": ["a search for a fragment's poses with the learned potential PET-MAD (123 atoms): 1,034 s on 16 vCPUs (AMD EPYC).", "a search for a step's saddles with the learned potential PET-MAD (123 atoms): 2,732 s on 16 vCPUs (Intel Xeon).", "rev-vdW-DF2 search for a saddle and its ends in our DFT code, with the learned potential PET-MAD choosing the steps, 2 runs (123 atoms): 1,449 to 3,413 s each on 16 vCPUs (AMD EPYC, Intel Xeon).", "rev-vdW-DF2 relaxation of a slab in our DFT code (100 atoms): 124 s on 16 vCPUs (Intel Xeon).", "rev-vdW-DF2 single point on a slab in our DFT code, with a search for lower electronic states, 3 runs (100 to 123 atoms): 39 to 784 s each on 16 vCPUs (AMD EPYC, Intel Xeon).", "r²SCAN+rVV10 single point on a slab in our DFT code, with a search for lower electronic states, 2 runs (100 to 123 atoms): 258 to 985 s each on 16 vCPUs (AMD EPYC, Intel Xeon).", "optB88-vdW single point on a slab in our DFT code, with a search for lower electronic states, 2 runs (100 to 123 atoms): 83 to 119 s each on 16 vCPUs (AMD EPYC, Intel Xeon).", "RPBE single point on a slab in our DFT code, with a search for lower electronic states, 2 runs (100 to 123 atoms): 89 to 174 s each on 16 vCPUs (AMD EPYC, Intel Xeon).", "searches for saddles and their ends with a learned potential, and not DFT (123 atoms): 27 s on one shared H100.", "rev-vdW-DF2 force constants of an adsorbate by finite differences in our DFT code, 4 runs (123 atoms): 1,858 to 3,138 s each on 16 vCPUs (AMD EPYC, Intel Xeon)."]}